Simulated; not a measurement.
{"subject": "Diffusion of one W adatom at an A step (with a square microfacet) of Rh(111)", "series": ["Adatoms at an A step (with a square microfacet) of Rh(111), in which the adatom changes", "W adatoms at an A step (with a square microfacet) of metals' close-packed faces, in which the substrate's metal changes"], "substrate": "The cell has Rh₈₀ and one adatom, in 10.69 × 11.02 Å at 90°, and is 24.1 Å high. It was cut from the fcc crystal (a = 3.780 Å in PBEsol), with close-packed rows along x, and its lowest 40 atoms are held. The slab is the vicinal (3 2 2) face, whose straight steps have no kinks and lie only four or five rows apart. The clean slab was relaxed in each semilocal method, also from one random shake, which found nothing lower by over 0.02 eV. No other reconstruction was tried, whatever the real face does.", "method": {"PBEsol": "Plane-wave PAW in the DFT code, with a cutoff of 420 eV (the middle of a smooth one), 3 × 3 k-points centred on Γ, Gaussian smearing of 0.15 eV extrapolated to zero, and a dipole correction. Spin is collinear, with a free moment. Each site and saddle is converged to 0.03 eV/Å on DFT's own forces, and each saddle's DFT curvature along its path is negative or nearly zero, unless a doubt says otherwise. Forces had an SCF tolerance of 1e-6 eV an atom, which is looser than the default. Each energy had the default, and the program's search for lower electronic states. In a magnetic slab that search keeps the order of the slab's moments.", "r²SCAN+rVV10": "Converged in the same way at its own lattice constant (+0.2%), with a cutoff of 450 eV. Its points began at PBEsol's, and it had no search of its own for other sites or paths.", "RPBE": "Converged in the same way at its own lattice constant (+1.9%), with a cutoff of 420 eV. Its points began at PBEsol's, and it had no search of its own for other sites or paths.", "search": "The learned potential PET-MAD-S v1.6.0, corrected to this case's 40 PBEsol points, proposed the structures. From 18 unlike places it found 6 sites and traced 5 paths between sites, and 3 exchanges with one surface atom, of which DFT followed the lowest if it came within about 0.6 eV of the hops. Every energy here is DFT's, but which sites a saddle joins, and the stability of each point in other directions, rest on that corrected potential.", "left_out": "The energies have no zero-point or thermal part, and no spin–orbit coupling. The cell is neutral, and the surface has no defects but those named."}, "known_errors": ["Against 5 measured barriers along steps, r²SCAN+rVV10's median error is 35% (0.27 eV), and against 10 measured Ehrlich–Schwoebel barriers it is 0.15 eV (120% of their mean size), with 0.68 eV the worst. PBEsol's are 39% and 136%, and RPBE's 30% and 98%. Always guessing the median measured value would err by 18% and 0.05 eV (44%), so both miss our marks. It was noticed afterwards that one measured descent probably counts from a trap at the step's brink. Counted so, r²SCAN+rVV10's median error falls to 0.10 eV (85%), which still misses. Real steps have kinks, at which descent can be easier. On flat faces, mostly of metals, r²SCAN+rVV10's barriers have a median error of 26% against 87 measurements, which misses our mark of 20%.", "Against 26 measured adsorption energies of metal atoms, nearly all on metals, r²SCAN+rVV10's median error is 26% (0.53 eV; always guessing the measured median gives 15%), and it binds too strongly in 21. That misses our mark of 10%.", "A harder search from other starts, begun on another potential, was made for 7 random cases of this sort (1 slower one had not ended, and may do worse). It changed none of 27 barriers by over 0.03 eV, and 1 more had a value in only one of the searches. Rearranged structures are only met by chance, and it met one over 0.1 eV below the usual search's lowest in none of those cases.", "In 4 random cases at steps, one more layer with a finer k-mesh and more vacuum changed barriers by a mean of 0.02 eV (4% of their mean size) and at most 0.05 eV, and adsorption energies by a mean of 0.01 eV (1% or less of their mean size) and at most 0.01 eV. It changed one case's Ehrlich–Schwoebel barriers by more, from +0.09 to -0.06 eV by a hop, and from -0.07 to -0.16 by exchange. Wider terraces weren't tried. "], "meanings": "An adsorption energy is from the clean slab and the free atom, and is negative where the atom binds. The terrace's hop runs along the step, between the first and second rows behind the edge's own. A barrier for descending counts from the lowest site at the brink, or from the terrace's if the brink has none. An Ehrlich–Schwoebel barrier is the descent's saddle less that of the terrace's hop. In an exchange the adatom takes the place of an atom of the edge, and pushes it out to the step's foot. Exchange on the terrace and along the foot isn't covered, though on some (100) faces it is the terrace's easier move.", "doubts": ["Some of these results are doubtful; see the notes after them."], "energies_eV": {"barrier for hopping on the terrace": {"PBEsol": 0.451, "r²SCAN+rVV10": 0.433, "RPBE": 0.412}, "barrier for hopping along the step's foot": {"PBEsol": 0.915, "r²SCAN+rVV10": 0.899, "RPBE": 0.857}, "barrier for descending by a hop": {"PBEsol": 1.451, "r²SCAN+rVV10": 1.317, "RPBE": 1.278}, "Ehrlich–Schwoebel barrier, by a hop": {"PBEsol": 1.13, "r²SCAN+rVV10": 1.039, "RPBE": 0.991}, "barrier for descending by exchange": {"PBEsol": 0.231, "r²SCAN+rVV10": 0.196, "RPBE": 0.188}, "Ehrlich–Schwoebel barrier, by exchange": {"PBEsol": -0.091, "r²SCAN+rVV10": -0.082, "RPBE": -0.098}, "energy at the step's foot, from the terrace": {"PBEsol": -1.377, "r²SCAN+rVV10": -1.374, "RPBE": -1.163}, "adsorption energy at the step's foot": {"PBEsol": -8.717, "r²SCAN+rVV10": -7.85, "RPBE": -7.146}, "adsorption energy in the rearranged structure": {"PBEsol": -9.185}}, "agreement_between_methods": ["The barrier for hopping along the step's foot spans 0.058 eV among these 3 methods, or 7% of their mean size.", "The adsorption energy at the step's foot spans 1.571 eV among these 3 methods, or 20% of their mean size.", "Of descent by a hop and descent by exchange, descent by exchange is lower in PBEsol, r²SCAN+rVV10 and RPBE.", "They agree on the sign of each energy that more than one of them gives."], "rates_per_second": {"about": "At 25, 100, 250 and 400 °C, for crossing one copy of that saddle from the site that its barrier counts from, by transition-state theory with no tunnelling or recrossing. Every method takes PBEsol's prefactors, which treat the adatom alone, on a held slab, as a quantum harmonic oscillator. The prefactors haven't been checked against measurements, and an error of 0.1 eV in a barrier changes a rate 49-fold at 25 °C and 5.6-fold at 400 °C.", "hopping on the terrace": {"prefactor": "2.8e12, 2.8e12, 2.8e12, 2.8e12 (from vibrations of 3.4, 3.4 and 5.8 THz at the site, and 4.3 and 5.6 THz across the saddle)", "PBEsol": "6.8e4, 2.3e6, 1.3e8, 1.2e9", "r²SCAN+rVV10": "1.4e5, 4.0e6, 1.9e8, 1.6e9", "RPBE": "3.1e5, 7.7e6, 3.0e8, 2.3e9", "fastest_over_slowest": "4.6, 3.4, 2.4, 2"}, "hopping along the step's foot": {"prefactor": "3.1e12, 3.1e12, 3.1e12, 3.1e12 (from vibrations of 3.2, 3.3 and 5.0 THz at the site, and 3.3 and 5.3 THz across the saddle)", "PBEsol": "1.1e-3, 1.3e0, 4.7e3, 4.3e5", "r²SCAN+rVV10": "2.0e-3, 2.2e0, 6.7e3, 5.7e5", "RPBE": "1.0e-2, 8.2e0, 1.7e4, 1.2e6", "fastest_over_slowest": "9.6, 6.1, 3.6, 2.7"}, "descending by a hop": {"prefactor": "2.9e12, 2.9e12, 2.9e12, 2.9e12 (from vibrations of 3.4, 3.4 and 5.6 THz at the site, and 4.3 and 5.4 THz across the saddle)", "PBEsol": "8.6e-13, 7.3e-8, 3.0e-2, 4.0e1", "r²SCAN+rVV10": "1.6e-10, 4.7e-6, 5.9e-1, 4.0e2", "RPBE": "7.3e-10, 1.6e-5, 1.4e0, 7.8e2", "fastest_over_slowest": "8.4e2, 2.2e2, 46, 20"}, "descending by exchange": {"prefactor": "2.8e12, 2.8e12, 2.8e12, 2.8e12 (assumed to be that for hopping on the terrace, so these rates may be tenfold off or more)", "PBEsol": "3.5e8, 2.2e9, 1.7e10, 5.3e10", "r²SCAN+rVV10": "1.4e9, 6.4e9, 3.7e10, 9.6e10", "RPBE": "1.9e9, 8.2e9, 4.4e10, 1.1e11", "fastest_over_slowest": "5.3, 3.8, 2.6, 2.1"}}, "sites_and_saddles_in_PBEsol": {"terrace site": {"nearest_neighbours_A": "3 Rh at 2.29", "distance_beyond_the_edge's_row_A": -2.99, "height_over_the_edge's_row_A": 1.7, "most_displaced_atom_of_the_slab": "Rh, by 0.18 Å", "adatom's_Bader_charge_e": 0.72, "adatom's_Hirshfeld_moment_muB": 0.0, "change_in_the_work_function_eV": -0.61, "atoms_around_the_adatom_A": "W 0.00 0.00 0.00; Rh 0.00 1.34 -1.85; Rh -1.45 -1.13 -1.36; Rh 1.45 -1.13 -1.36; Rh 0.00 -3.33 -1.06; Rh -2.70 1.20 -1.90; Rh 2.70 1.20 -1.90; Rh 0.00 -0.73 -3.72"}, "saddle on the terrace": {"energy_over_the_terrace_site_eV": 0.451, "nearest_neighbours_A": "1 Rh at 2.23, 1 Rh at 2.24, 1 Rh at 2.57", "distance_beyond_the_edge's_row_A": -3.39, "height_over_the_edge's_row_A": 1.64, "most_displaced_atom_of_the_slab": "Rh, by 0.31 Å", "adatom's_Bader_charge_e": 0.72, "adatom's_Hirshfeld_moment_muB": 0.0, "change_in_the_work_function_eV": -0.52, "adatom's_rough_share_of_the_motion_along_the_path": 0.86, "atoms_around_the_adatom_A": "W 0.00 0.00 0.00; Rh -0.72 -1.69 -1.26; Rh 0.86 1.01 -1.81; Rh -1.87 0.81 -1.57; Rh 2.03 -1.39 -1.20; Rh 0.73 -1.11 -3.56; Rh -3.32 -1.47 -1.32; Rh -0.58 3.14 -2.24; Rh 0.76 -3.75 -0.93; Rh 3.47 0.84 -1.78"}, "site at the brink": {"energy_over_the_terrace_site_eV": 0.13, "nearest_neighbours_A": "3 Rh at 2.28", "distance_beyond_the_edge's_row_A": -0.67, "height_over_the_edge's_row_A": 1.61, "most_displaced_atom_of_the_slab": "Rh, by 0.23 Å", "adatom's_Bader_charge_e": 0.69, "adatom's_Hirshfeld_moment_muB": 0.0, "change_in_the_work_function_eV": -0.57, "atoms_around_the_adatom_A": "W 0.00 0.00 0.00; Rh 0.00 1.38 -1.81; Rh 1.46 -1.13 -1.34; Rh -1.46 -1.13 -1.34; Rh 2.67 1.23 -1.82; Rh -2.68 1.23 -1.82; Rh 0.00 -0.74 -3.62"}, "saddle of the descent by a hop": {"energy_over_the_terrace_site_eV": 1.581, "nearest_neighbours_A": "2 Rh at 2.20", "distance_beyond_the_edge's_row_A": 0.82, "height_over_the_edge's_row_A": 1.57, "most_displaced_atom_of_the_slab": "Rh, by 0.17 Å", "adatom's_Bader_charge_e": 0.58, "adatom's_Hirshfeld_moment_muB": 0.7, "cell's_moment_muB": 0.7, "change_in_the_work_function_eV": -0.57, "adatom's_rough_share_of_the_motion_along_the_path": 0.94, "atoms_around_the_adatom_A": "W 0.00 0.00 0.00; Rh -1.46 0.45 -1.59; Rh 1.46 0.45 -1.59; Rh 0.00 2.70 -2.06; Rh -1.34 -1.53 -3.35; Rh 1.34 -1.53 -3.35; Rh 0.00 0.71 -3.88"}, "saddle of the descent by exchange": {"energy_over_the_terrace_site_eV": 0.36, "nearest_neighbours_A": "1 Rh at 2.24, 1 Rh at 2.29, 1 Rh at 2.49, 1 Rh at 2.56", "distance_beyond_the_edge's_row_A": -0.78, "height_over_the_edge's_row_A": 1.36, "most_displaced_atom_of_the_slab": "Rh, by 0.86 Å", "adatom's_Bader_charge_e": 0.75, "adatom's_Hirshfeld_moment_muB": 0.0, "change_in_the_work_function_eV": -0.44, "adatom's_rough_share_of_the_motion_along_the_path": 0.49, "atoms_around_the_adatom_A": "W 0.00 0.00 0.00; Rh -0.92 -1.76 -1.04; Rh 0.88 1.34 -1.63; Rh 2.01 -1.01 -1.06; Rh -1.79 1.15 -1.43; Rh 0.83 -0.80 -3.36; Rh -3.32 -1.03 -1.12; Rh -1.82 -0.79 -3.34; Rh 3.52 1.20 -1.58; Rh -0.49 3.47 -2.03; Rh -0.50 1.48 -3.84"}, "site at the step's foot": {"energy_over_the_terrace_site_eV": -1.377, "nearest_neighbours_A": "2 Rh at 2.38, 2 Rh at 2.48, 1 Rh at 2.54", "distance_beyond_the_edge's_row_A": 2.16, "height_over_the_edge's_row_A": -0.14, "most_displaced_atom_of_the_slab": "Rh, by 0.18 Å", "adatom's_Bader_charge_e": 0.84, "adatom's_Hirshfeld_moment_muB": 0.0, "change_in_the_work_function_eV": -0.21, "atoms_around_the_adatom_A": "W 0.00 0.00 0.00; Rh -1.39 0.10 -1.93; Rh 1.39 0.10 -1.93; Rh -1.35 2.07 -0.22; Rh 1.35 2.07 -0.22; Rh 0.00 -2.12 -1.41; Rh 0.00 2.39 -2.49; Rh -2.69 -2.16 -1.57; Rh 2.69 -2.16 -1.57"}, "saddle along the step's foot": {"energy_over_the_terrace_site_eV": -0.462, "nearest_neighbours_A": "1 Rh at 2.27, 1 Rh at 2.37, 1 Rh at 2.53, 1 Rh at 2.62", "distance_beyond_the_edge's_row_A": 2.7, "height_over_the_edge's_row_A": -0.34, "most_displaced_atom_of_the_slab": "Rh, by 0.25 Å", "adatom's_Bader_charge_e": 0.79, "adatom's_Hirshfeld_moment_muB": 0.0, "change_in_the_work_function_eV": -0.21, "adatom's_rough_share_of_the_motion_along_the_path": 0.87, "atoms_around_the_adatom_A": "W 0.00 0.00 0.00; Rh 0.44 0.79 -2.08; Rh -1.02 -1.63 -1.39; Rh 0.39 2.50 -0.14; Rh 1.70 -1.51 -1.30; Rh -2.25 0.66 -1.76; Rh -2.27 2.69 -0.16; Rh 3.11 0.69 -1.87; Rh -0.94 2.96 -2.39; Rh 0.41 -1.26 -3.76; Rh 0.40 -3.88 -1.02; Rh 3.08 2.69 -0.19"}, "rearranged structure": {"energy_over_the_terrace_site_eV": -1.844, "nearest_neighbours_A": "1 Rh at 2.46, 1 Rh at 2.52, 1 Rh at 2.53, 1 Rh at 2.54, 1 Rh at 2.63, 1 Rh at 2.64, 1 Rh at 2.68, 1 Rh at 2.69", "distance_beyond_the_edge's_row_A": 0.08, "height_over_the_edge's_row_A": -0.06, "most_displaced_atom_of_the_slab": "Rh, by 2.53 Å, with its neighbours 1 W at 2.46, 1 Rh at 2.53, 1 Rh at 2.58, 1 Rh at 2.61 Å", "adatom's_Bader_charge_e": 0.95, "adatom's_Hirshfeld_moment_muB": 0.0, "change_in_the_work_function_eV": -0.15, "atoms_around_the_adatom_A": "W 0.00 0.00 0.00; Rh 1.25 -2.05 0.55; Rh 1.31 0.34 -2.12; Rh -0.05 -1.94 -1.63; Rh -1.34 0.34 -2.13; Rh -2.62 0.07 0.08; Rh 1.30 2.27 -0.33; Rh 2.68 0.08 0.09; Rh -1.33 2.31 -0.34; Rh 2.69 -1.94 -1.59; Rh -2.70 -1.95 -1.61; Rh -0.01 2.63 -2.61"}}, "clean_surface": {"work_function_eV": {"PBEsol": 5.1, "r²SCAN+rVV10": 5.03, "RPBE": 4.79}, "largest_Hirshfeld_moment_of_an_atom_muB": {"PBEsol": 0.0, "r²SCAN+rVV10": 0.74, "RPBE": 0.0}}, "free_atom": {"moment_muB": {"PBEsol": 6.0, "r²SCAN+rVV10": 6.0, "RPBE": 6.0}, "note": "Each is that method's lowest state, while the real atom has 4 unpaired electrons (by ASE's table)."}, "notes_on_the_results": {"doubts": ["The search met a structure in which the atom has gone beneath the surface, or displaced or reacted with its atoms, and which is 0.47 eV lower in PBEsol. So any barriers are those of a metastable adatom. In PBEsol that structure is the exchange's end.", "The clean slab is magnetic in r²SCAN+rVV10 (up to 0.74 μB on an atom), but not in PBEsol and RPBE. That magnetism may be an error of the functional, which its values then carry."]}, "run_times": ["r²SCAN+rVV10 relaxation of a bulk metal in the DFT code (1 atoms): 9 s on 8 vCPUs (AMD EPYC).", "r²SCAN+rVV10 relaxation of a clean slab (80 atoms): 2,381 s on 16 vCPUs (AMD EPYC).", "PBEsol relaxation of a bulk metal in the DFT code (1 atoms): 8 s on 8 vCPUs (AMD EPYC).", "PBEsol relaxation of a clean slab, 2 runs (80 atoms): 177 to 420 s each on 16 vCPUs (AMD EPYC).", "search for sites and paths on the learned potential PET-MAD-S v1.6.0 (81 atoms): 348 s on 8 vCPUs (Intel Xeon).", "PBEsol single points that steer the search in the DFT code, 6 runs (81 atoms): 248 to 657 s each on 16 vCPUs (AMD EPYC, AMD EPYC 9755, Intel Xeon).", "search for sites and paths on the learned potential PET-MAD-S v1.6.0, corrected to the DFT points so far, 4 runs (81 atoms): 268 to 728 s each on 8 vCPUs (AMD EPYC, Intel Xeon).", "PBEsol points that settle a minimum, and its search for lower states, in the DFT code, 5 runs (81 atoms): 467 to 1,376 s each on 16 vCPUs (AMD EPYC, Intel Xeon).", "PBEsol points that settle a saddle, and its search for lower states, in the DFT code, 4 runs (81 atoms): 987 to 1,453 s each on 16 vCPUs (Intel Xeon).", "PBEsol single point of a clean slab, with the search for lower states, in the DFT code (80 atoms): 501 s on 16 vCPUs (AMD EPYC).", "PBEsol states of a free atom in the DFT code (1 atoms): 13 s on 8 vCPUs (AMD EPYC).", "PBEsol single points for the adatom's vibrations in the DFT code, 6 runs (81 atoms): 205 to 797 s each on 16 vCPUs (AMD EPYC, AMD EPYC 9755, Intel Xeon).", "r²SCAN+rVV10 single point of a clean slab, with the search for lower states, in the DFT code (80 atoms): 631 s on 16 vCPUs (AMD EPYC).", "r²SCAN+rVV10 states of a free atom in the DFT code (1 atoms): 31 s on 8 vCPUs (AMD EPYC).", "r²SCAN+rVV10 points that settle a minimum, and its search for lower states, in the DFT code, 3 runs (81 atoms): 804 to 3,664 s each on 16 vCPUs (AMD EPYC, Intel Xeon).", "r²SCAN+rVV10 points that settle a saddle, and its search for lower states, in the DFT code, 4 runs (81 atoms): 1,800 to 3,284 s each on 16 vCPUs (AMD EPYC, Intel Xeon).", "RPBE relaxation of a bulk metal in the DFT code (1 atoms): 8 s on 8 vCPUs (AMD EPYC).", "RPBE relaxation of a clean slab, 2 runs (80 atoms): 194 to 525 s each on 16 vCPUs (AMD EPYC).", "RPBE single point of a clean slab, with the search for lower states, in the DFT code (80 atoms): 476 s on 16 vCPUs (AMD EPYC).", "RPBE states of a free atom in the DFT code (1 atoms): 13 s on 8 vCPUs (AMD EPYC).", "RPBE points that settle a minimum, and its search for lower states, in the DFT code, 3 runs (81 atoms): 561 to 685 s each on 16 vCPUs (AMD EPYC).", "RPBE points that settle a saddle, and its search for lower states, in the DFT code, 4 runs (81 atoms): 596 to 1,082 s each on 16 vCPUs (AMD EPYC, Intel Xeon)."]}